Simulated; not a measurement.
{"formula": "La6ZnSi2", "space_group": "Immm", "property": "Bader charges", "method": {"name": "r²SCAN, with Bader's analysis of the density", "program": "our DFT code", "known_error": "In our tests on over 100 crystals, our DFT code's and VASP's mean charges of an element differed by 0.01 e in the median, and by about 0.3 e at most, in perchlorates, where our DFT code's match a calculation with all the electrons."}, "notes": ["Sites are numbered by element in the order of the structure's list, and are given only where an element's atoms differ by 0.05 e or more.", "A Bader charge is not an oxidation state: in a salt it's usually smaller, and in an alloy it also counts how the atoms share the space.", "Our own script averages the atoms' charges, and gives any maximum of the density on a bond between two like atoms of a non-metal or metalloid to those atoms.", "Electrons between the atoms, as in an electride, count as an atom's unless the density has a maximum there."], "structure": {"cell": {"a": 10.034, "b": 10.367, "c": 10.523}, "sites": [["La", "8l", 0, 0.199, 0.2503], ["La", "8m", 0.2914, 0, 0.3275], ["La", "8n", 0.2624, 0.1725, 0], ["Zn", "2a", 0, 0, 0], ["Zn", "2c", 0.5, 0.5, 0], ["Si", "4g", 0, 0.3667, 0], ["Si", "4j", 0.5, 0, 0.113]], "relaxed_in": "r²SCAN", "starting_structure": "a calculated one from the Alexandria database"}, "values": {"mean_charges_e": {"La": 0.81, "Zn": -1.68, "Si": -1.58}, "charges_of_unlike_sites_e": {"La1": 0.69, "La2": 0.92, "La3": 0.81, "Zn1": -1.55, "Zn2": -1.8, "Si1": -1.61, "Si2": -1.55}, "mean_basin_volumes_Å3": {"La": 30.1, "Zn": 35.1, "Si": 28.9}}, "ground_state": {"method": "r²SCAN", "program": "our DFT code", "energy_above_hull_meV_per_atom": 30, "magnetic_order": "none"}, "run_times": {"this_property": ["Our DFT code, r²SCAN single point with Bader charges (18 atoms, 192 k-points): 27 s on 16 vCPUs (AMD EPYC)."]}}